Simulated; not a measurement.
{"series": "Permittivity and gap: rock-salt MgO with n times 1 Cd for Mg, with its cations in a quasi-random order, stress-free", "what_changes": "the share", "about": "These values are gathered from the members' own records, and the series may have further members that aren't given here. A pair of members is compared in the methods that have both. The methods disagree on it if two put it in opposite orders, each by more than any stated margin, and it's otherwise too close to tell if one is within that margin. Signs are counted likewise. A percentage is null where the mean size is within the margin. Agreement between methods doesn't show that they're right.", "quantities": [{"quantity": "1000 over the mean static permittivity", "methods_and_checks": [{"for": ["n = 0"], "about": "DFT in VASP at 0 K, in small ordered cells, from structures that the learned potential PET-MAD proposed. Each functional has its own relaxations. Of the checks against measurements that bear on such cells, r²SCAN+rVV10 passed 2 and missed none, as the members' records say. Measured films of about Mg₁₃Be₃O₁₆ have a permittivity of 18 (Lee and others), nearly twice MgO's, which this method misses: r²SCAN+rVV10 gives about 9.6, against MgO's 9.5."}, {"for": ["n = 1 in 16 formula units, Mg₁₅CdO₁₆", "n = 2 in 16 formula units, Mg₁₄Cd₂O₁₆", "n = 4 in 16 formula units, Mg₁₂Cd₄O₁₆", "n = 8 in 16 formula units, Mg₈Cd₈O₁₆"], "about": "DFT in VASP at 0 K, in small ordered cells, from structures that the learned potential PET-MAD proposed. Each functional has its own relaxations. Of the checks against measurements that bear on such cells, r²SCAN+rVV10 passed 2 and missed 1, as the members' records say. It missed the check of changes with doping and alloying. A doped cell is one arrangement in one shape of cell, either of which can decide the sign of a change. Measured films of about Mg₁₃Be₃O₁₆ have a permittivity of 18 (Lee and others), nearly twice MgO's, which this method misses: r²SCAN+rVV10 gives about 9.6, against MgO's 9.5."}], "members": [{"member": "n = 0", "r²SCAN+rVV10": 105.7, "PBEsol": 99.1, "LDA": 106.3}, {"member": "n = 1 in 16 formula units, Mg₁₅CdO₁₆", "r²SCAN+rVV10": 95.0, "PBEsol": 89.0, "LDA": 95.6}, {"member": "n = 2 in 16 formula units, Mg₁₄Cd₂O₁₆", "r²SCAN+rVV10": 85.7, "PBEsol": 80.4, "LDA": 86.5}, {"member": "n = 4 in 16 formula units, Mg₁₂Cd₄O₁₆", "note": "As the cell repeats, its added Cd atoms form endless rows of sites under 4 Å apart.", "r²SCAN+rVV10": 68.6, "PBEsol": 64.7, "LDA": 69.7}, {"member": "n = 8 in 16 formula units, Mg₈Cd₈O₁₆", "note": "As the cell repeats, its added Cd atoms form an endless network of sites under 4 Å apart. Its own record lists a doubt.", "r²SCAN+rVV10": 41.6, "PBEsol": 41.5, "LDA": 45.5}], "agreement": {"margin": 0.8, "all methods": {"on_each_member's_sign": {"agree": 5, "disagree": 0}, "on_each_pair's_order": {"agree": 10, "disagree": 0}}, "PBEsol against r²SCAN+rVV10": {"on_each_member's_sign": {"agree": 5, "disagree": 0}, "on_each_pair's_order": {"agree": 10, "disagree": 0}, "mean_difference": -4.38, "mean_absolute_difference_as_percent_of_the_mean_size": 5.5, "mean_absolute_difference_in_changes_between_members_as_percent_of_their_mean_size": 9.8}, "LDA against r²SCAN+rVV10": {"on_each_member's_sign": {"agree": 5, "disagree": 0}, "on_each_pair's_order": {"agree": 10, "disagree": 0}, "mean_difference": 1.4, "mean_absolute_difference_as_percent_of_the_mean_size": 1.8, "mean_absolute_difference_in_changes_between_members_as_percent_of_their_mean_size": 4.6}}}, {"quantity": "the permittivity between fields of ±1 MV/cm along the most polarisable axis", "methods_and_checks": [{"for": ["n = 0"], "about": "DFT in VASP at 0 K, in small ordered cells, from structures that the learned potential PET-MAD proposed. Each functional has its own relaxations. For such cells it has no check against measurements."}, {"for": ["n = 1 in 16 formula units, Mg₁₅CdO₁₆", "n = 2 in 16 formula units, Mg₁₄Cd₂O₁₆", "n = 4 in 16 formula units, Mg₁₂Cd₄O₁₆", "n = 8 in 16 formula units, Mg₈Cd₈O₁₆"], "about": "DFT in VASP at 0 K, in small ordered cells, from structures that the learned potential PET-MAD proposed. Each functional has its own relaxations. For such cells it has no check against measurements. A doped cell is one arrangement in one shape of cell, either of which can decide the sign of a change."}], "members": [{"member": "n = 0", "r²SCAN+rVV10": 9.47, "PBEsol": 10.1, "LDA": 9.4}, {"member": "n = 1 in 16 formula units, Mg₁₅CdO₁₆", "r²SCAN+rVV10": 10.5, "PBEsol": 11.2, "LDA": 10.5}, {"member": "n = 2 in 16 formula units, Mg₁₄Cd₂O₁₆", "r²SCAN+rVV10": 11.8, "PBEsol": 12.6, "LDA": 11.7}, {"member": "n = 4 in 16 formula units, Mg₁₂Cd₄O₁₆", "note": "As the cell repeats, its added Cd atoms form endless rows of sites under 4 Å apart.", "r²SCAN+rVV10": 15.0, "PBEsol": 15.8, "LDA": 14.6}, {"member": "n = 8 in 16 formula units, Mg₈Cd₈O₁₆", "note": "As the cell repeats, its added Cd atoms form an endless network of sites under 4 Å apart. Its own record lists a doubt.", "r²SCAN+rVV10": 27.2, "PBEsol": 26.2, "LDA": 23.8}], "agreement": {"margin": 0.7, "all methods": {"on_each_member's_sign": {"agree": 5, "disagree": 0}, "on_each_pair's_order": {"agree": 10, "disagree": 0}}, "PBEsol against r²SCAN+rVV10": {"on_each_member's_sign": {"agree": 5, "disagree": 0}, "on_each_pair's_order": {"agree": 10, "disagree": 0}, "mean_difference": 0.386, "mean_absolute_difference_as_percent_of_the_mean_size": 5.3, "mean_absolute_difference_in_changes_between_members_as_percent_of_their_mean_size": 9.4}, "LDA against r²SCAN+rVV10": {"on_each_member's_sign": {"agree": 5, "disagree": 0}, "on_each_pair's_order": {"agree": 10, "disagree": 0}, "mean_difference": -0.794, "mean_absolute_difference_as_percent_of_the_mean_size": 5.4, "mean_absolute_difference_in_changes_between_members_as_percent_of_their_mean_size": 17.8}}}, {"quantity": "the gap, in eV", "methods_and_checks": [{"for": ["n = 0"], "about": "DFT in VASP at 0 K, in small ordered cells, from structures that the learned potential PET-MAD proposed. Each functional has its own relaxations, but for the hybrids and any G₀W₀, which are on the r²SCAN+rVV10 structures. Of the checks against measurements that bear on such cells, HSE06 passed 1 and missed none, as the members' records say."}, {"for": ["n = 1 in 16 formula units, Mg₁₅CdO₁₆", "n = 2 in 16 formula units, Mg₁₄Cd₂O₁₆", "n = 4 in 16 formula units, Mg₁₂Cd₄O₁₆", "n = 8 in 16 formula units, Mg₈Cd₈O₁₆"], "about": "DFT in VASP at 0 K, in small ordered cells, from structures that the learned potential PET-MAD proposed. Each functional has its own relaxations, but for the hybrids and any G₀W₀, which are on the r²SCAN+rVV10 structures. Of the checks against measurements that bear on such cells, HSE06 passed 1 and missed none, as the members' records say. A doped cell is one arrangement in one shape of cell, either of which can decide the sign of a change."}], "members": [{"member": "n = 0", "r²SCAN+rVV10": 5.75, "PBEsol": 4.65, "LDA": 5.04, "HSE06": 6.66, "dielectric-dependent hybrid": 8.11, "G₀W₀": 7.8}, {"member": "n = 1 in 16 formula units, Mg₁₅CdO₁₆", "r²SCAN+rVV10": 4.77, "PBEsol": 3.83, "LDA": 4.13, "HSE06": 5.75, "dielectric-dependent hybrid": 7.03}, {"member": "n = 2 in 16 formula units, Mg₁₄Cd₂O₁₆", "r²SCAN+rVV10": 4.17, "PBEsol": 3.3, "LDA": 3.57, "HSE06": 5.15, "dielectric-dependent hybrid": 6.26}, {"member": "n = 4 in 16 formula units, Mg₁₂Cd₄O₁₆", "note": "As the cell repeats, its added Cd atoms form endless rows of sites under 4 Å apart.", "r²SCAN+rVV10": 2.61, "PBEsol": 1.9, "LDA": 2.06, "HSE06": 3.57, "dielectric-dependent hybrid": 4.38}, {"member": "n = 8 in 16 formula units, Mg₈Cd₈O₁₆", "note": "As the cell repeats, its added Cd atoms form an endless network of sites under 4 Å apart. Its own record lists a doubt.", "r²SCAN+rVV10": 1.13, "PBEsol": 0.54, "LDA": 0.63, "HSE06": 2.04, "dielectric-dependent hybrid": 2.39}], "agreement": {"margin": 0.02, "all methods": {"on_each_member's_sign": {"agree": 5, "disagree": 0}, "on_each_pair's_order": {"agree": 10, "disagree": 0}}, "PBEsol against r²SCAN+rVV10": {"on_each_member's_sign": {"agree": 5, "disagree": 0}, "on_each_pair's_order": {"agree": 10, "disagree": 0}, "mean_difference": -0.842, "mean_absolute_difference_as_percent_of_the_mean_size": 22.8, "mean_absolute_difference_in_changes_between_members_as_percent_of_their_mean_size": 11.0}, "LDA against r²SCAN+rVV10": {"on_each_member's_sign": {"agree": 5, "disagree": 0}, "on_each_pair's_order": {"agree": 10, "disagree": 0}, "mean_difference": -0.6, "mean_absolute_difference_as_percent_of_the_mean_size": 16.3, "mean_absolute_difference_in_changes_between_members_as_percent_of_their_mean_size": 4.5}, "HSE06 against r²SCAN+rVV10": {"on_each_member's_sign": {"agree": 5, "disagree": 0}, "on_each_pair's_order": {"agree": 10, "disagree": 0}, "mean_difference": 0.948, "mean_absolute_difference_as_percent_of_the_mean_size": 25.7, "mean_absolute_difference_in_changes_between_members_as_percent_of_their_mean_size": 1.8}, "dielectric-dependent hybrid against r²SCAN+rVV10": {"on_each_member's_sign": {"agree": 5, "disagree": 0}, "on_each_pair's_order": {"agree": 10, "disagree": 0}, "mean_difference": 1.95, "mean_absolute_difference_as_percent_of_the_mean_size": 52.8, "mean_absolute_difference_in_changes_between_members_as_percent_of_their_mean_size": 23.6}}}]}